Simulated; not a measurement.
{"film": "amorphous In–Ga–Zn oxide (In:Ga:Zn = 1:1:2)", "defect": "one added H", "method": "Plane-wave PAW DFT in VASP 6.6.1, with the potentials In_d, Ga_d_GW, Zn, O and H, at 450 eV, in a periodic amorphous cell of about 72 metal atoms, made self-consistent at the one k-point (¼, ¼, ¼). Each run begins with a rough one in PBEsol, which in a charged cell gives a BRMIX warning, as it starts from neutral atoms. Every run is a single point at a structure that r²SCAN relaxed in our DFT code, in a cell that a learned potential had quenched. A defect's structure is a minimum from a search about one site. It needn't be the lowest there, nor its charge the stable one. The cell has one defect for about 100 O, and a uniform background cancels any charge. Its O are matched to the perfect film's by the least movement, which also names any vacant site, and a distance from the defect is from the nearest of that site and its H. r²SCAN and LAK are meta-GGAs, and HSE06 is a screened hybrid. A shift is a core electron's binding energy, as XPS sees it, less its element's mean in the perfect cell. An initial-state shift has no hole, and is that of the depth of r²SCAN's 1s level, for the metals too. A shift with the hole comes from the cost in total energy of taking an electron from one atom's O 1s, In 3d, Ga 2p or Zn 2p shell and out of the cell, while the valence electrons relax, without spin, and the atoms and the other core electrons are held. That cost less the 1s level's depth is set against its mean over eight O, or two atoms of that metal, drawn at random from the perfect cell, and the difference is added to the initial-state shift. A defect's cell is aligned with the perfect one on the levels of the half of the atoms that lie furthest from the defect. The atoms described are any hydroxyl's O, the nearest metal to any H on metal and, where electrons are trapped, the nearby metal or pair of metals whose spheres gain most s electrons in r²SCAN. Beside an H, those must also match the metals that hold the electrons in our DFT code. If that leaves no O or no metal, the most changed one is added, which is that within 4 Å whose 1s level the defect moves most, up or down. In, Ga and Zn count as bonded to O within 2.65, 2.35 and 2.5 Å, and to H within 2.45, 2.2 and 2.25, and H to O within 1.3.", "film's_making": "The film is modelled by 8 cubic, periodic and stoichiometric cells of 162 atoms, with no surface and no hydrogen of their own. A learned potential cooled each from a melt, at 30 K/ps from 1,900 to 700 K, at no pressure. Most compositions were cooled more slowly, but those like this one then tend to crystallise. r²SCAN relaxed the cells to zero pressure, though a cube keeps a shear stress of about 1 GPa, and aged them: it put a vacancy (neutral, and +2) or a proton at each O, or a hydride beside each metal atom, relaxed, undid that and relaxed again, and kept any form that was over 0.04 eV lower with no O–O or metal–metal bond. A wider search can still find lower ones. A sputtered or ALD film isn't made so, and its structure may differ.", "known_errors": "An initial-state shift can have the wrong sign beside a defect: in our first 450 or so defects, r²SCAN's hole added 0.4 to 1.0 eV at a hydroxyl, and took 0.3 to 1.0 eV from a metal with trapped electrons, 0.2 ± 0.1 from a hydride's metal and 0.1 ± 0.2 from an O beside a vacancy. Beside a charged defect that was alone, with no free carriers, the shifts would be roughly 0.2 eV higher for each positive charge and lower for each negative one, which can be 100% of them, and that isn't added. The few drawn atoms leave the zero of the shifts with a hole unsure by about 0.04 eV, or 8% of a shift of 0.5 eV. In five defects' cells, a cutoff of 600 eV or four k-points moved r²SCAN's shifts by at most 0.01 eV, or 2% of their mean size. Between gases, such shifts were within about 5% of those of PySCF with all electrons, though each metal had only two or three gases. No larger cell was tried, and no second code has repeated a film.", "lab_check": "Against hydroxyls' measured O 1s shifts in eight crystalline hydroxides and oxyhydroxides, r²SCAN's were 14% (0.16 eV) off on average, mostly too small, which passes our bar of 25%. LAK's and HSE06's were 12% off. In amorphous InGaZnO₄, ZnGa₂O₄ and ZnAl₂O₄, seven separations of O 1s from a metal's line, less the same in that metal's own oxide, were 92% (0.23 eV) off in r²SCAN, which misses that bar, though the sources themselves scatter by 0.1 to 0.3 eV. The shifts of metal–metal bonds in GaSe and InSe had the right sign and were 33% too small, but are too few for a test. No shift at a vacancy or a hydride was checked.", "series": "XPS shifts: added H atoms in amorphous In–Ga–Zn oxide (In:Ga:Zn = 1:1:2)", "cell": {"name": "cell 1, site 81", "atoms_with_no_defect": "In18 Ga18 Zn36 O90", "side_Å": 12.81, "film's_density_g/cm³": 5.67}, "charge": "+1", "hydrogen_is": "a hydroxyl", "atoms_within_4_Å_of_the_defect_or_described_below,_by_their_numbers_in_this_cell,_xyz_in_Å": "H 162: 0.00 0.00 0.00; O 77: -0.51 -0.84 -0.08; O 93: 1.32 1.09 -0.31; Zn 49: 1.13 -1.98 -0.28; Zn 51: -1.87 -0.94 1.28; Ga 23: 0.16 2.08 -1.41; O 133: -1.56 1.62 -1.47; O 123: -0.28 2.11 1.90; In 9: -2.26 -0.37 -1.74; Ga 21: 2.46 0.44 -1.69; O 91: 2.07 -1.35 -1.84; O 94: -3.24 -0.07 0.07; O 159: 2.14 -2.00 1.42; O 81: 1.13 1.44 -2.87; In 1: 1.54 2.92 0.97; O 99: -0.91 -0.90 -3.20; Ga 18: 0.83 1.26 3.13; O 132: 0.58 -0.48 3.49; Zn 63: 3.27 -0.29 1.46; Zn 39: -2.97 2.02 -0.17; O 142: 2.47 1.40 2.25; O 74: -2.35 -0.05 2.89; O 134: 0.19 -3.72 -0.32; O 84: -1.80 -3.08 1.41; Zn 68: -2.07 1.92 2.75; O 103: 0.55 3.83 -0.85", "about_this_form": ["A wider search in r²SCAN has since found a lower form at this site and charge."], "atoms": [{"line": "O 1s of atom 77", "is": "a hydroxyl's O", "neighbours_(and_how_many_O_each_metal_has)": "Zn at 1.92 Å (4 O), Zn at 2.01 Å (4 O), In at 2.45 Å (6 O); H at 0.988 Å", "from_the_defect_Å": 0.99, "in_the_perfect_film": "Zn at 1.84 Å (3 O), Zn at 1.95 Å (4 O), Zn at 2.16 Å (5 O), In at 2.21 Å (6 O)", "moved_from_there_Å": 0.63, "initial-state_shift_in_r²SCAN_eV": 0.48, "of_which_the_change_from_the_perfect_film_eV": 0.83, "shift_with_the_hole_eV": {"r²SCAN": 1.1, "LAK": 1.24, "HSE06": 1.1}}, {"line": "Zn 2p of atom 51", "is": "the most changed metal within 4 Å", "neighbours": "O at 1.90, 1.92, 2.02 and 2.15 Å; nearest metal Zn at 2.92 Å", "from_the_defect_Å": 2.46, "in_the_perfect_film": "O at 1.84, 1.85 and 2.03 Å; nearest metal Zn at 2.96 Å", "moved_from_there_Å": 0.45, "initial-state_shift_in_r²SCAN_eV": 0.39, "of_which_the_change_from_the_perfect_film_eV": -0.41, "shift_with_the_hole_eV": {"r²SCAN": 0.34, "LAK": 0.37, "HSE06": 0.35}}], "other_atoms_within_4_Å": {"columns": "the atom (and its neighbours), its distance from the defect in Å, its initial-state shift in r²SCAN, and the change in that from the perfect film, in eV", "rows": ["O 93 (InGa2) 1.74 -0.20 0.17", "Zn 49 (4 O) 2.30 -0.21 0.24", "Ga 23 (4 O) 2.52 0.16 0.17", "O 133 (InGaZn) 2.69 -0.11 0.15", "O 123 (InGaZn) 2.86 -0.30 -0.11", "In 9 (6 O) 2.87 -0.36 0.30", "Ga 21 (5 O) 3.02 0.18 0.14", "O 91 (InGaZn) 3.08 -0.21 0.09", "O 94 (In2Zn2) 3.24 0.11 0.22", "O 159 (GaZn3) 3.26 -0.06 0.02", "O 81 (Ga2Zn2) 3.40 0.13 0.11", "In 1 (6 O) 3.44 0.02 0.03", "O 99 (InGaZn) 3.45 -0.30 0.18", "Ga 18 (4 O) 3.48 -0.33 -0.04", "O 132 (Ga2Zn) 3.57 -0.05 0.02", "Zn 63 (4 O) 3.59 0.06 0.07", "Zn 39 (5 O) 3.60 0.11 0.22", "O 142 (InGaZn2) 3.62 0.27 0.01", "O 74 (InZn3) 3.73 -0.01 -0.10", "O 134 (InZn3) 3.74 0.51 0.50", "O 84 (InGaZn2, was InGaZn) 3.84 0.73 0.92", "Zn 68 (4 O) 3.94 -0.19 -0.07", "O 103 (In2GaZn) 3.96 0.66 0.12"]}, "initial-state_shifts_in_r²SCAN_of_the_cell's_89_O_other_than_a_hydroxyl's": {"mean_change_from_the_perfect_film_of_the_14_within_4_Å_eV": 0.16, "greatest_eV": {"here": 0.85, "at_the_same_sites_in_the_perfect_film": 0.79}, "number_over_+0.8_eV": {"here": 1, "at_the_same_sites_in_the_perfect_film": 0}}, "rough_addition_to_the_shifts_beside_the_defect_if_it_were_alone,_with_no_background_or_free_carriers,_as_a_point_charge_in_the_film's_calculated_static_permittivity_eV": 0.23, "mean_seconds_for_one_hole_on_16_vCPUs,_with_the_last_two_starting_from_r²SCAN's_orbitals": {"the start in PBEsol": 324, "r²SCAN": 561, "LAK": 538, "HSE06": 3185}, "run_times": ["r²SCAN ground state, with core levels and field gradients, in VASP, 2 runs (162 to 163 atoms): 581 to 604 s each on 16 vCPUs (AMD EPYC).", "single points with a core hole in r²SCAN, then LAK, then HSE06, in VASP, 2 runs (163 atoms): 4,459 to 4,761 s each on 16 vCPUs (AMD EPYC).", "LAK ground state, with core levels and field gradients, in VASP (163 atoms): 1,038 s on 16 vCPUs (Intel Xeon).", "HSE06 ground state, with core levels and field gradients, in VASP (163 atoms): 4,136 s on 16 vCPUs (AMD EPYC)."]}